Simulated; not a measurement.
{"formula": "LaScCu2Ga2", "space_group": "P-3m1", "property": "plasma frequency and Fermi velocity", "method": {"name": "r²SCAN", "program": "The DFT code and BoltzTraP2 26.3.1", "known_error": "In our tests on 28 metals, its plasma frequencies missed the measured ones by 13% in the median and were mostly too high, most of all in the magnets Fe and FeSn, at 1.7 and 2.6 times the measured."}, "notes": ["BoltzTraP2 interpolated the bands from 558 irreducible k-points. The sums over the Fermi surface are at 300 K, without spin–orbit coupling. The plasma frequency is Drude's, unscreened. All electrons are taken to have one mean free path λ, which isn't calculated. Correlations that make electrons heavier are left out."], "structure": {"cell": {"a": 4.305, "c": 7.202}, "sites": [["La", "1a", 0, 0, 0], ["Sc", "1b", 0, 0, 0.5], ["Cu", "2d", "1/3", "2/3", 0.3149], ["Ga", "2d", "1/3", "2/3", 0.7012]], "relaxed_in": "r²SCAN", "starting_structure": "a calculated one from the Alexandria database"}, "values": {"plasma_frequency_eV": 3.65, "rms_fermi_velocity_1e5_m_per_s": 4.72, "resistivity_times_mean_free_path_1e-16_ohm_m2": 18.5, "lowest_plasma_frequency_eV": 3.28, "highest_plasma_frequency_eV": 3.82, "resistivity_times_mean_free_path_along_best_axis_1e-16_ohm_m2": 17.9, "resistivity_times_mean_free_path_along_worst_axis_1e-16_ohm_m2": 19.8}, "ground_state": {"method": "r²SCAN", "program": "dft", "energy_above_hull_meV_per_atom": 0, "magnetic_order": "none"}, "notes_on_the_results": {"notes": ["The plasma frequency is 3.82 eV in the ab plane and 3.28 along c, with a root mean square of 3.65. On their own k-mesh, these sums have 0.44 states per eV and atom at the Fermi level.", "The resistivity times λ is 17.9 × 10⁻¹⁶ Ω m² in the ab plane and 19.8 along c, with a harmonic mean of 18.5."]}, "run_times": {"this_property": ["r²SCAN single point with band energies, 2 runs (6 atoms, 450 k-points): 14 s (bands at 94 k-points) and 21 s (bands at 211 k-points) on 4 vCPUs (AMD EPYC).", "r²SCAN single point with band energies, 3 runs (6 atoms, 450 k-points): from 10 s to 11 s (both of those: bands at 320 k-points) on 16 vCPUs (AMD EPYC), summing to 31 s.", "BoltzTraP2, band interpolation and Boltzmann transport, 3 runs (6 atoms, 6 bands): from 4 s (94 irreducible k-points) to 6 s (558 irreducible k-points) on 4 vCPUs (Intel Xeon), summing to 15 s.", "Together these used 12 vCPU-minutes."]}}